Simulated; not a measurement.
{"formula": "AgMnZrS4", "space_group": "Imma", "property": "electric field gradients and quadrupole couplings", "method": {"name": "r²SCAN", "program": "dft", "known_error": "In our tests on 74 crystals, none a known magnet or with a U, 83 quadrupole couplings lay typically 10% from the measured ones, but small ones can be far off, and in four salts with nearly degenerate d orbitals Fe's Mössbauer splittings were mostly 1.6 to 3 times too large."}, "notes": ["The gradients are for atoms at rest. Vzz is the tensor's principal value of largest size. A coupling is the size of eQVzz/h, for the isotope's tabulated quadrupole moment Q (Stone, IAEA, INDC(NDS)-0833, 2021). A site's number counts its element's sites in the structure's order.", "The gradients are those of the magnetic state, whose order, uneven filling of the orbitals or slight distortion can give a site a gradient or an asymmetry that the structure's symmetry forbids. Where it makes a site's atoms differ, the largest is given. An NQR line leaves out the hyperfine field of that order, which would split it.", "The remaining notes are on the crystal's structure and ground state.", "r²SCAN can choose the wrong magnetic order, or give one to a crystal that really has none."], "caution": "The crystal's structure or ground state is in some doubt; see the notes after the results.", "values": {"sites": {"Ag": {"Vzz_1e21_V_per_m2": 2.85, "asymmetry": 0.79}, "Mn": {"Vzz_1e21_V_per_m2": -1.26, "asymmetry": 0.09, "Vzz_axis": "along a", "isotope": "55Mn", "quadrupole_coupling_size_MHz": 10.0, "highest_NQR_line_MHz": 3.0}, "Zr": {"Vzz_1e21_V_per_m2": 6.98, "asymmetry": 0.1, "isotope": "91Zr", "quadrupole_coupling_size_MHz": 29.7, "highest_NQR_line_MHz": 8.9}, "S1": {"Vzz_1e21_V_per_m2": -4.96, "asymmetry": 0.38, "isotope": "33S", "quadrupole_coupling_size_MHz": 8.32, "highest_NQR_line_MHz": 4.26}, "S2": {"Vzz_1e21_V_per_m2": 4.05, "asymmetry": 0.34, "isotope": "33S", "quadrupole_coupling_size_MHz": 6.8, "highest_NQR_line_MHz": 3.47}}}, "structure": {"cell": {"a": 7.194, "b": 7.398, "c": 11.075}, "sites": [["Ag", "4e", 0, 0.25, 0.6454], ["Mn", "4c", 0.25, 0.25, 0.25], ["Zr", "4a", 0, 0, 0], ["S", "8h", 0, 0.0352, 0.2368], ["S", "8i", 0.2416, 0.25, 0.0063]], "relaxed_in": "r²SCAN", "starting_structure": "a calculated one from the Alexandria database"}, "ground_state": {"method": "r²SCAN", "program": "dft", "energy_above_hull_meV_per_atom": 18, "magnetic_order": "antiferromagnetic"}, "notes_on_the_results": {"notes": ["Among the atoms of Mn, Vzz lies along 2 different directions.", "By Löwdin's projections, Mn's d orbitals hold 5.32 electrons, and dxy + dx²−y² − (dxz + dyz)/2 − dz² is +0.06, with z along the axis of Vzz. These counts move charge from anions to cations, so they compare only between sites with like neighbours, and to about 0.03 electron. A positive imbalance makes Vzz more positive, but uneven p orbitals, which aren't counted, often outweigh it.", "The remaining notes are on the crystal's structure and ground state.", "Calculated moments can open a gap as narrow as this crystal's in one that is really a metal, as r²SCAN's do in TaSe₂, though a real gap may also be wider."]}, "run_times": {"this_property": ["r²SCAN single point with electric field gradients (14 atoms, 128 k-points, spin-polarised): 27 s on 16 vCPUs (AMD EPYC).", "r²SCAN single point (14 atoms, 128 k-points, spin-polarised): 33 s on 16 vCPUs (AMD EPYC).", "Together these used 16 vCPU-minutes."]}}